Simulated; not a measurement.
{"formula": "Bi2I4O13", "space_group": "P2_12_12_1", "property": "the band gap in the modified Becke–Johnson potential, a semilocal stand-in for a hybrid", "method": {"name": "the mBJ potential, starting from the crystal as relaxed in r²SCAN", "program": "VASP 6.6.1", "run_in": "mBJ", "in_general": "Tran and Blaha's potential (2009) is made for gaps. It is self-consistent on the ground state's structure and magnetic order, without spin–orbit coupling. In our tests against measured gaps, it erred by 0.2 eV without bias for 29 common s–p semiconductors, where r²SCAN was 0.55 too low. mBJ averaged 0.7 too low for wide-gap insulators, 0.4 for empty d shells and 1.3 for copper(I). Open d shells can be far off. VASP gives the potential and its levels, and our own scripts find the band edges.", "caveats": ["The authors of mBJ fitted its two parameters to the measured band gaps of 23 solids, and this crystal may have been among them."]}, "values": {"band_gap_in_mBJ_in_eV": 4.2, "excess_of_the_least_direct_gap_over_the_band_gap_in_mBJ_in_eV": 0}, "structure": {"cell": {"a": 5.763, "b": 12.386, "c": 16.952}, "sites": [["Bi", "4a", 0.2115, 0.1535, 0.174], ["Bi", "4a", 0.2317, 0.5127, 0.2031], ["I", "4a", 0.0607, 0.1409, 0.9694], ["I", "4a", 0.1172, 0.5485, 0.9272], ["I", "4a", 0.1839, 0.8286, 0.2368], ["I", "4a", 0.2377, 0.8334, 0.9099], ["O", "4a", 0.0257, 0.0695, 0.3968], ["O", "4a", 0.0384, 0.5076, 0.5588], ["O", "4a", 0.0408, 0.6324, 0.4263], ["O", "4a", 0.0619, 0.1673, 0.5574], ["O", "4a", 0.0787, 0.5358, 0.8203], ["O", "4a", 0.094, 0.9446, 0.5509], ["O", "4a", 0.087, 0.3307, 0.2028], ["O", "4a", 0.0902, 0.8465, 0.8145], ["O", "4a", 0.1012, 0.2897, 0.39], ["O", "4a", 0.0908, 0.9829, 0.2239], ["O", "4a", 0.1068, 0.1528, 0.8147], ["O", "4a", 0.1322, 0.6671, 0.2633], ["O", "4a", 0.1923, 0.717, 0.5606]], "relaxed_in": "r²SCAN", "starting_structure": "a measured one from the Crystallography Open Database"}, "notes_on_the_results": {"notes": ["Band gap in mBJ, by VASP, on the structure that r²SCAN gave: 4.20 eV, direct, at Γ.", "The potential's strength c, which follows from the cell's mean of |∇ρ|/ρ, is 1.41. Becke and Johnson's own potential has c = 1.", "Band gap in r²SCAN itself, by our DFT code in the ground state: 3.62 eV, direct, at Γ."]}, "run_times": {"this_calculation": ["VASP, mBJ ground state and band-edge search (76 atoms, 8 k-points): 2.5 h on 16 vCPUs (AMD EPYC)."]}}